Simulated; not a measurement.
{"formula": "Zr3Ir2In3", "space_group": "P-62m", "property": "relaxed structure and formation energy", "method": {"name": "r²SCAN", "program": "dft", "known_error": "On alloys and other crystals with few anions or none in our tests, it missed measured formation enthalpies by 0.05 eV per atom and volumes by 1.5% on average. Its competing phases and elements may have used one too. Put on one zero, their energies agreed within 0.13 meV per atom in nine of ten, but about one magnetic run in fifty ended in another state."}, "notes": ["A learned potential took the relaxation's first steps, and DFT finished it. No distortion of lower symmetry was looked for, except any that an order of spins or orbitals brings, so the crystal may be unstable against one.", "The values with spin–orbit coupling rest on a further run, with no atom moved. All the others leave it out.", "The hull is built from a list of measured and predicted phases of these elements, in the same method. Most of those were relaxed by a learned potential and then loosely by DFT, which in a few left the potential's cell as it was.", "In our tests the cohesive energies of 22 transition metals missed by 0.4 eV per atom on average, and a compound carries its elements' errors in proportion.", "The states at the Fermi level are averaged over about 0.1 eV.", "The formation energy is relative to ω-Zr (lower in r²SCAN than its usual form), fcc Ir and tetragonal In.", "Our list of phases has no other structure of this formula, so none was compared."], "values": {"formation_energy_eV_per_atom": -0.732, "energy_above_hull_meV_per_atom": 0, "cohesive_energy_eV_per_atom": 5.55, "band_gap_eV": 0.0, "states_at_fermi_level_per_eV_per_atom": 0.31, "unenhanced_sommerfeld_coefficient_mJ_per_K2_per_mol_of_atoms": 0.73, "density_g_per_cm3": 10.32, "volume_Å3_per_atom": 20.16, "magnetic_order": "none", "formation_energy_with_spin_orbit_eV_per_atom": -0.73, "band_gap_with_spin_orbit_eV": 0.0, "states_at_fermi_level_with_spin_orbit_per_eV_per_atom": 0.31, "dimensions_of_bonding": 3, "is_polar": false, "nearest_neighbours_Å": {"Zr–Ir": 2.79, "Ir–In": 2.96}, "neighbours": {"Zr": "4 Ir at 2.79 Å, 6 In (2 at 3.08 and 4 at 3.21 Å) and 2 Zr at 3.30 Å", "Ir": "6 Zr at 2.79 Å, 3 In at 2.96 Å and 2 Ir at 3.30 Å", "In": "2 Ir at 2.96 Å, 4 In (2 at 3.01 and 2 at 3.30 Å) and 6 Zr (2 at 3.08 and 4 at 3.21 Å)"}, "lowest_mixture_of_other_formulas": [{"formula": "Zr5Ir2In4", "space_group": "Pbam", "share_of_atoms": 0.404, "formation_energy_eV_per_atom": -0.677, "structure_is_by_analogy": true}, {"formula": "ZrIrIn", "space_group": "P-62m", "share_of_atoms": 0.375, "formation_energy_eV_per_atom": -0.728, "structure_is_from": "OQMD"}, {"formula": "Zr9Ir7In14", "space_group": "Fm-3m", "share_of_atoms": 0.221, "formation_energy_eV_per_atom": -0.62, "structure_is_by_analogy": true}], "energy_above_that_mixture_meV_per_atom": -49}, "structure": {"cell": {"a": 7.512, "c": 3.301}, "sites": [["Zr", "3f", 0.4227, 0, 0], ["Ir", "2d", "1/3", "2/3", 0.5], ["In", "3g", 0.7686, 0, 0.5]], "relaxed_in": "r²SCAN", "before_relaxation": {"source": "a calculated one from the Open Quantum Materials Database", "space_group": "P-62m", "cell": {"a": 7.54, "c": 3.326}, "sites": [["Zr", "3f", 0.4225, 0, 0], ["Ir", "2d", "1/3", "2/3", 0.5], ["In", "3g", 0.7677, 0, 0.5]]}}, "notes_on_the_results": {"notes": ["The relaxed crystal is itself among the listed phases, one from OQMD.", "No lower state came from starting with parallel spins."]}, "run_times": {"relaxation_and_ground_state": ["The learned potential PET-MAD, first guess at the structure, which DFT may not use (8 atoms): 12 s on 4 vCPUs (AMD EPYC).", "r²SCAN single point, 5 runs (8 atoms): from 12 s (275 k-points, light settings) to 22 s (275 k-points, spin-polarised, light settings) on 4 vCPUs (AMD EPYC), summing to 85 s.", "r²SCAN relaxation (8 atoms, 275 k-points, 6 steps): 24 s on 4 vCPUs (AMD EPYC).", "r²SCAN relaxation (8 atoms, 735 k-points, 5 steps): 16 s on 16 vCPUs (AMD EPYC).", "r²SCAN single point with band energies (8 atoms, 324 k-points, bands at 144 k-points): 33 s on 4 vCPUs (AMD EPYC).", "r²SCAN single point with density of states (8 atoms, 144 k-points, 1,152-point k-mesh for the density of states): 23 s on 4 vCPUs (AMD EPYC).", "r²SCAN+SOC single point with density of states (8 atoms, 144 k-points, 1,152-point k-mesh for the density of states): 25 s on 16 vCPUs (AMD EPYC).", "Together these used 23 vCPU-minutes."]}}